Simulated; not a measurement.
{"formula": "Ba2SrWO6", "space_group": "R-3", "property": "point defect", "of": {"defect": "Nb on W's site"}, "method": {"name": "HSE06 supercell at one k-point, with the atoms held where r²SCAN left them after a search in PBEsol, and corrected for its size", "program": "VASP 6.6.1, with our DFT code for the band gap and the permittivities, and pydefect 0.10.1 for the correction"}, "notes": ["Charges from +1 to −1 were calculated, in a supercell of 60 atoms whose images lie 10.4 Å apart. There, at one mean-value k-point, away from Γ, VASP relaxed twelve defect structures with PBEsol, and then, with r²SCAN, the best at each charge that the defect held. A relaxation stops, often at its first step in the second functional, once it is predicted to gain under 4 meV more in the first or 8 meV in the second, and that gain is counted. One that runs out of steps may have up to 50 meV left. The size correction (after Kumagai and Oba) uses a static permittivity of 21 to 43 by axis.", "Where Nb has a partly filled d or f shell, its levels are less sure, since its structures and spins come from semilocal functionals, and a hybrid too can misplace such a shell.", "This Nb has no valence electron left to give once the defect's charge is −1, so at +1 the further holes are on the host's atoms. Only the nearest neighbours are listed, so longer bonds may be left out.", "In such a compound of W, HSE06's gap may be too wide as well as too narrow, and the levels' depths err with it.", "The remaining notes are on the crystal's structure and ground state.", "In a wide-gap oxide of Ti, V, Nb, Ta, Mo or W, the gap in r²SCAN is typically 0 to 15% below the measured edge of absorption, by our tests."], "caution": "Some of these results are doubtful; see the notes after them.", "structure": {"cell": {"a": 6.125, "c": 14.634}, "sites": [["Ba", "6c", 0, 0, 0.2525], ["Sr", "3a", 0, 0, 0], ["W", "3b", 0, 0, 0.5], ["O", "18f", 0.0444, 0.4612, 0.2426]], "relaxed_in": "r²SCAN", "starting_structure": "a calculated one from the Materials Project"}, "values": {"host_band_gap_eV": 4.44, "stable_charges": null, "transition_levels": [{"charges": "+1/-1", "above_valence_band_eV": null, "below_conduction_band_eV": null}]}, "ground_state": {"method": "r²SCAN", "program": "our DFT code", "energy_above_hull_meV_per_atom": 0, "magnetic_order": "none"}, "notes_on_the_results": {"notes": ["VASP then ran HSE06 on three of the defect's structures and on the perfect cell, with the atoms held. Those are the states that were stable in r²SCAN or might become so, with any other spin that lay lowest in PBEsol but that neither of the two could hold, and the hybrid hasn't tested any other charge. The valence-band top is the perfect cell's highest level, moved by r²SCAN's step from its k-point to the true top, and the gap of 4.4 eV is HSE06's by our DFT code. These values leave out spin–orbit coupling, which narrows the ground state's gap by 0.02 eV.", "The study in r²SCAN has these doubts. At a charge of +1, but for the move of the valence-band top to HSE06's, holes are bound hardly more deeply than in the perfect crystal, if at all, and may lie on the host. So that charge isn't counted. Whether a charge more positive than −1 is stable isn't known, since that turns on an energy that this method can't give. The hybrid ran only on its structures, so a level beside a charge of +1 isn't settled here either.", "As the Fermi level rises through the gap, the defect's charge seems to go from +1 to −1. (+1/−1) isn't settled, and came out 1.36 eV above the valence-band top and 3.07 eV below the conduction-band bottom. It takes more than one electron at once (negative U), and there the charge 0 lies 0.33 eV higher.", "Counting from the valence-band top, the study from r²SCAN's energies, in the same gap, has (+1/−1) at 1.27 eV. Not all of that study's levels are settled.", "At a charge of −1, it has 6 O at 2.02 Å, where W had 6 O at 1.93 Å. At a charge of +1, it has 6 O at 1.89 to 2.20 Å, where W had 6 O at 1.93 Å, and one O atom has moved 1.0 Å off its site, and two O have formed a bond of 1.49 Å.", "Another form of this crystal is 1 meV per atom lower, so this one may be unstable to a distortion that this supercell can't hold."], "on_the_method": {"known_error": "Only two deep acceptors' levels were checked, which were 0.06 and 0.13 eV deeper than measured."}}, "run_times": {"this_property": ["Our DFT code, r²SCAN single point (10 atoms, 4×4×4 k-mesh): 7 s on 4 vCPUs (AMD EPYC).", "Our DFT code, HSE06 single point with band energies (10 atoms, 3×3×3 k-mesh, bands at 2 k-points): 21 s on 16 vCPUs (AMD EPYC).", "Our DFT code, r²SCAN single point with band energies (10 atoms, 5×5×5 k-mesh, bands at 4 k-points): 6 s on 4 vCPUs (AMD EPYC).", "Our DFT code, r²SCAN DFPT Γ-point phonons, permittivity and Born charges with their ground state (10 atoms, 4×4×4 k-mesh, further k-points of its own for the field's response): 17 s on 16 vCPUs (AMD EPYC).", "pydefect, finite-size charge corrections, 13 runs: 2 to 3 s each on 4 vCPUs, summing to 31 s.", "Its runs, timed or not, include those on the perfect crystal, and the semilocal search for the defect's structures."]}}